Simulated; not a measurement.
{"formula": "Cu3PSe2S2", "space_group": "Pmn2_1", "property": "point defect", "of": {"defect": "S vacancy"}, "method": {"name": "HSE06 supercell at one k-point, with the atoms held where r²SCAN left them after a search in PBEsol, and corrected for its size", "program": "VASP 6.6.1, with our DFT code for the band gap and the permittivities, and pydefect 0.10.1 for the correction", "known_error": "Seven anion vacancies' levels were 0.5 eV from measured ones on average."}, "notes": ["Charges from +2 to 0 were calculated, in a supercell of 64 atoms whose images lie 11.6 Å apart. There, at one mean-value k-point, away from Γ, VASP relaxed six defect structures with PBEsol, and then, with r²SCAN, the best at each charge that the defect held. A relaxation stops, often at its first step in the second functional, once it is predicted to gain under 4 meV more in the first or 8 meV in the second, and that gain is counted. One that runs out of steps may have up to 50 meV left. The size correction (after Kumagai and Oba) uses a static permittivity of 11.4 to 11.8 by axis.", "VASP then ran HSE06 on one of the defect's structures and on the perfect cell, with the atoms held. Those are the states that were stable in r²SCAN or might become so, and the hybrid hasn't tested any other charge. The valence-band top is the perfect cell's highest level, moved by r²SCAN's step from its k-point to the true top, and the gap of 1.6 eV is HSE06's by our DFT code.", "The remaining notes are on the crystal's structure and ground state.", "r²SCAN puts Cu's and Ag's filled d levels too high, so such a compound's gap is typically 0.6 to 1.1 eV too narrow, and can close."], "caution": "Some of these results are doubtful; see the notes after them.", "structure": {"cell": {"a": 7.371, "b": 6.509, "c": 6.238}, "sites": [["Cu", "2a", 0, 0.1721, 0], ["Cu", "4b", 0.2476, 0.3406, 0.4621], ["P", "2a", 0, 0.8188, 0.492], ["Se", "2a", 0, 0.1435, 0.6127], ["Se", "2a", 0, 0.8241, 0.1311], ["S", "4b", 0.2348, 0.6623, 0.6016]], "relaxed_in": "r²SCAN", "starting_structure": "a calculated one from the Materials Project"}, "values": {"host_band_gap_eV": 1.57, "stable_charges": null, "transition_levels": null}, "ground_state": {"method": "r²SCAN", "program": "our DFT code", "energy_above_hull_meV_per_atom": 19, "magnetic_order": "none"}, "notes_on_the_results": {"notes": ["The study in r²SCAN has these doubts. A separate search, for the crystal's doping limits, found this defect lower, with a formation energy at the valence-band top of 3.94 eV at a charge of −2. So which charges are stable isn't settled, nor is any level or energy that this undercuts. The hybrid ran only on its structures, so a level beside a charge of −2 isn't settled here either.", "The defect seems to be neutral at every Fermi level, with no level found in the gap. No positive state was found to be stable in the gap. No negative state was found to be stable in the gap.", "Counting from the valence-band top, the study from r²SCAN's energies, in the same gap, has no level in the gap.", "At a charge of 0, its nearest P (at first 2.12 Å away) moves about 0.25 Å inwards, and its 3 nearest Cu (at first 2.25 to 2.32 Å away) move by 0.6 to 0.8 Å outwards.", "No run was made at a negative charge, since the search stops where PBEsol shows no level of the defect's own for more electrons, so such a state isn't ruled out."]}, "run_times": {"this_property": ["Our DFT code, r²SCAN single point (16 atoms, 36 k-points): 16 s on 4 vCPUs (Intel Xeon Platinum 8488C).", "Our DFT code, HSE06 single point with band energies (16 atoms, 54 k-points, bands at 3 k-points): 4.8 min on 16 vCPUs (Intel Xeon).", "Our DFT code, r²SCAN single point with band energies (16 atoms, 64 k-points, bands at 4 k-points): 5 s on 16 vCPUs (AMD EPYC).", "Our DFT code, r²SCAN DFPT Γ-point phonons, permittivity and Born charges with their ground state (16 atoms, 96 k-points, 504-point k-mesh for the density and further k-points of its own for the field's response): 4.5 min on 16 vCPUs (AMD EPYC).", "pydefect, finite-size charge corrections, 3 runs: 2 s each on 4 vCPUs (Intel Xeon), summing to 6 s.", "Its runs, timed or not, include those on the perfect crystal, and the semilocal search for the defect's structures."]}}